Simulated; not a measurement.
{"material": "amorphous W₆₃B₃₇", "nominal_atomic_percent": {"B": 37.0, "W": 63.0}, "how_its_cells_were_made": "The learned potential PET-MAD-S 1.6 cooled 6 melts of about 100 atoms (starting temperature 4500 K) at 120 K/ps, with its pressure corrected to DFT's, to 45% of their starting temperature, and then to 300 K in a few ps. VASP, in r²SCAN at one k-point, without spin, then relaxed each glass's atoms and volume at 0 K. So fast a quench leaves more disorder than a real glass has, and the composition may really crystallise or unmix.", "cell": "Number 5 of 6. One cell's values scatter about the glass's.", "atoms_in_the_cell": {"B": 36, "W": 62}, "structure": {"method": "A learned potential's quench, relaxed in r²SCAN by VASP.", "cubic_cell_side_angstrom": 10.679, "positions_angstrom": {"B": [[9.08, 8.42, 5.85], [8.4, 3.81, 9.81], [3.77, 7.39, 2.84], [7.75, 2.47, 8.91], [4.05, 2.66, 8.99], [6.27, 6.12, 4.05], [6.07, 5.85, 6.02], [2.91, 8.82, 2.38], [5.01, 2.59, 6.39], [6.37, 5.82, 8.58], [6.55, 1.89, 5.8], [3.03, 10.27, 10.42], [0.83, 1.52, 8.44], [0.62, 6.11, 0.25], [8.08, 9.99, 3.39], [6.58, 9.81, 7.82], [3.15, 4.63, 2.0], [6.4, 7.57, 0.73], [2.78, 9.89, 6.67], [3.81, 4.28, 3.57], [6.1, 10.28, 9.64], [5.59, 0.93, 2.05], [1.63, 6.63, 5.56], [7.66, 5.19, 5.32], [8.97, 4.86, 6.62], [2.43, 5.47, 6.76], [10.21, 10.01, 10.01], [1.5, 9.69, 3.44], [5.29, 7.55, 3.59], [10.01, 4.35, 4.04], [8.0, 1.76, 7.2], [0.88, 1.43, 1.41], [2.81, 8.25, 9.78], [9.23, 4.06, 0.74], [0.34, 7.55, 1.28], [9.03, 7.12, 9.2]], "W": [[6.0, 3.8, 9.79], [7.47, 7.52, 2.67], [3.6, 4.06, 10.63], [1.84, 3.49, 8.25], [6.91, 8.16, 9.33], [4.42, 4.83, 7.6], [8.62, 2.86, 5.22], [0.57, 2.5, 5.0], [10.12, 5.14, 9.36], [1.5, 7.43, 3.4], [10.02, 2.79, 2.51], [6.88, 8.07, 5.23], [5.82, 9.82, 3.44], [7.81, 10.63, 5.81], [4.49, 8.86, 0.7], [5.18, 5.87, 1.95], [3.17, 1.43, 7.3], [7.74, 4.58, 2.98], [10.29, 0.63, 6.72], [4.68, 1.53, 4.18], [8.99, 8.33, 0.45], [1.16, 9.62, 0.99], [2.23, 0.55, 4.9], [5.89, 1.4, 8.13], [2.56, 6.76, 1.05], [4.74, 6.57, 9.91], [1.47, 4.9, 3.59], [3.56, 8.86, 4.67], [7.62, 2.4, 0.8], [10.19, 2.23, 10.28], [5.23, 3.15, 1.99], [7.95, 6.68, 7.22], [2.21, 1.63, 10.26], [10.09, 0.34, 4.06], [5.09, 10.46, 6.14], [3.02, 3.48, 5.58], [2.73, 7.67, 7.39], [5.81, 3.95, 4.71], [9.77, 2.97, 7.8], [8.19, 0.29, 9.41], [5.33, 7.61, 7.23], [6.99, 3.93, 7.2], [7.63, 5.72, 0.21], [1.5, 10.09, 8.64], [9.96, 5.82, 2.09], [3.27, 0.29, 2.12], [2.39, 2.59, 2.74], [9.34, 9.16, 8.02], [0.42, 4.7, 6.2], [0.82, 8.93, 5.65], [7.39, 1.53, 3.33], [4.27, 9.58, 8.64], [9.47, 6.43, 4.74], [3.98, 6.18, 4.96], [2.14, 5.83, 9.16], [9.47, 0.28, 1.39], [6.95, 10.05, 1.08], [9.89, 8.63, 3.05], [1.08, 4.05, 0.76], [4.8, 1.15, 10.64], [0.54, 7.88, 9.68], [10.62, 7.01, 7.27]]}}, "density": {"method": "The volume that VASP's r²SCAN gave after the learned potential's quench.", "known_error": "Against 31 measured amorphous metals it was 3% high on average, and its root-mean-square error in a change was 9%.", "g_per_cm3": 16.1}, "resistivity": {"method": "Calculated by the Kubo–Greenwood formula, in r²SCAN without spin, by our plane-wave PAW DFT code, at 500 eV on a shifted 3×3×3 mesh. The formula's delta function is broadened to a half-width of 0.1 eV at 1/e of its height. The conductivity is averaged over the axes. The structure is VASP's relaxed one, with no thermal motion, so the temperature enters only by the Fermi function. Spin–orbit coupling, localisation beyond the cell, and a real sample's impurities, voids and surfaces are left out.", "known_error": "It narrowly missed our bar on 93 measured amorphous metals with under 40% of Mn, Fe and Co. It was about 10% low on average, and the root-mean-square error of the logarithm was 26% (32% among films), against 53% for one constant. By a split made afterwards, the 71 that are based on transition metals give 21% against 28%, with 83% of clearly different pairs in the right order, where our bar is 85%. All ten that measure over 300 µΩ cm came out at 0.4 to 0.7 of that. Only one of the 93 held nitrogen, and none was a boride or phosphide of an early transition metal.", "cautions": ["Some of these results are doubtful; see the notes after them."], "at_300_k_microohm_cm": 162.0, "at_other_broadenings_microohm_cm": {"0.05 eV": 157.0, "0.2 eV": 157.0, "0.4 eV": 151.0}, "notes_on_the_results": {"cautions": ["In this cell, the program found no broadening at which the conductivity is level at 300 K.", "Among the checked alloys that were calculated at 100 to 200 µΩ cm, one constant did as well as this method (22%), so a small difference from another such alloy may not be real."]}}, "density_of_states": {"method": "Our sums over the same levels, in r²SCAN without spin, by our plane-wave PAW DFT code, each broadened by exp(−x²/s²) with s = 0.15 eV, and counting both spins.", "known_error": "It wasn't checked against measurements. A measured Sommerfeld coefficient is larger than the bare one, by the electrons' coupling to vibrations and spins.", "at_the_fermi_level_per_ev_and_atom": 0.41}, "run_times": ["r²SCAN ground state and Kubo–Greenwood sums in our DFT code (98 atoms): 127 s on 16 vCPUs (AMD EPYC)."]}